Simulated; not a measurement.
{"formula": "ScZrRuAg", "space_group": "P4mm", "property": "optical response and colour of a metal", "method": {"name": "r²SCAN", "program": "dft", "known_error": "In our tests on 21 metals, its reflectance near 633 nm missed the measured one by 4 percentage points in the median, but by 19 to 28 in copper, TiN and AuAl₂, and in an earlier test by 38 in VN."}, "notes": ["The spectrum is that of independent particles, without local fields or spin–orbit coupling. The free electrons' damping isn't calculated, but taken as 0.1 eV. The transitions between bands are smeared by 0.1 eV, and their lifetimes, which would smooth peaks and dips, are left out.", "A reflectance is a flat surface's at normal incidence, and the colour is that of its mirror reflection in daylight. They and ε are means over polarisations. The film is free-standing and has that mean ε, and the sunlight is AM1.5G. The sphere is far smaller than the wavelength, and a value for a range is a mean over photon energy.", "r²SCAN puts the filled d bands of Ag too high, so any transitions from them begin too low, in a true metal by some tenths of an eV.", "The lowest plasmon is taken as the first energy at which ε₁ rises through zero with an ε₂ under 2, or under 5 if that zero is sharp. The strongest peak of energy loss can lie far higher. Over 8 eV ε₁ often grazes zero, so the plasmon can be many eV wide, and another zero could have counted. Its energy hasn't been tested against measurement."], "values": {"unscreened_plasma_energy_of_free_electrons_eV": 4.46, "least_unscreened_plasma_energy_over_polarisations_eV": 4.37, "polarisation_of_plasmon_and_onset": "none, as they are those of the mean ε", "lowest_plasmon_eV": 12.1, "interband_onset_eV": null, "reflectance_percent": {"450 nm": 45, "550 nm": 47, "633 nm": 49, "650 nm": 50}, "permittivity_at_633_nm": {"ε1": 1.4, "ε2": 16}, "interband_ε2": {"0.5 eV": 31, "0.75 eV": 20, "1 eV": 23, "1.25 eV": 24, "1.5 eV": 23, "2 eV": 16, "3 eV": 13, "5 eV": 8.1}, "colour_CIELAB": {"L*": 74, "a*": 0, "b*": 3, "C*": 3}, "sunlight_absorbed_by_an_opaque_piece_percent": 46, "daylight_through_a_10_nm_film_percent": 28, "width_of_hyperbolic_range_eV": 0.0, "absorption_of_a_small_sphere_in_water_um2_per_um3": {"400 to 700 nm": 15, "700 to 1350 nm": 6.1}, "mean_interband_ε2_from_800_to_2500_nm": 23}, "structure": {"cell": {"a": 3.235, "c": 7.083}, "sites": [["Sc", "1a", 0, 0, 0], ["Zr", "1a", 0, 0, 0.4519], ["Ru", "1b", 0.5, 0.5, 0.2319], ["Ag", "1b", 0.5, 0.5, 0.7355]], "relaxed_in": "r²SCAN", "starting_structure": "a calculated one from the Alexandria database"}, "ground_state": {"method": "r²SCAN", "program": "dft", "energy_above_hull_meV_per_atom": 68, "magnetic_order": "none"}, "notes_on_the_results": {"notes": ["The free electrons' plasma energy is 4.46 eV (4.4 across c and 4.6 along c). The mean ε₁ first rises through zero at 1.11 eV, but with an ε₂ of 24 that is too damped to count as a plasmon. The lowest zero that is sharp, or has little loss, is the plasmon at 12.10 eV.", "Up to 8 eV, the mean ε₂ of the transitions between bands has a local peak of 17 at 4.1 eV. It is already over 1 at 0.3 eV, the lowest energy that is looked at, so no onset is given. A clear window, in which it stays under 1 just above the plasmon, is looked for only where the plasmon lies under 5 eV.", "At 633 nm, by axis, ε is 2.4 + 18i across c and −0.52 + 13i along c. Depending on the polarisation, it reflects 50% across c and 47% along c, a contrast of 3 points.", "The absorption of a small sphere of it in water has no strong, clear peak between 0.5 and 5 eV, but rises to 65 μm² per μm³ by 5 eV. The sphere's plasmon needs ε₁ near −3.5 and a small ε₂.", "From 1.29 eV to 1.99 eV, ε₁ is negative for one polarisation and positive for another, and that is the widest of several such stretches. But to count as hyperbolic it has to be larger in size than ε₂ in both, and no such range is 0.05 eV wide. Within that stretch it comes nearest at 1.38 eV, where ε is 3.2 + 25i across c and −3.7 + 29i along c."]}, "run_times": {"this_property": ["r²SCAN single point with independent-particle optics (4 atoms, 768 k-points, 192-point k-mesh for the optics, 68 bands, k·p interpolation between the k-points): 31 s on 4 vCPUs (AMD EPYC)."]}}